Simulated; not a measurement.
{"formula": "KNa2CuF8", "space_group": "P-1", "property": "magnetic ordering temperature, exchange couplings and magnons", "method": {"name": "r²SCAN fit to collinear orders' energies, with a classical Monte Carlo", "program": "The DFT code and UppASD 6.0.2", "known_error": "Our tests had too few crystals with such spins to give its error."}, "notes": ["The couplings are from the energies of collinear orders, with the relaxed crystal held. 14 runs were made, in cells of up to 24 atoms. The k-meshes have 60 to 72 points.", "The Curie–Weiss temperature is much rougher than an ordering temperature, and can have the wrong sign where couplings compete.", "With the same couplings, quantum spins S would have mean-field and Curie–Weiss temperatures (S + 1)/S times as large as these classical ones.", "The remaining notes are on the crystal's structure and ground state.", "r²SCAN can choose the wrong magnetic order, or give one to a crystal that really has none."], "caution": "Some of these results are doubtful; see the notes after them.", "structure": {"cell": {"a": 4.602, "b": 5.182, "c": 7.021, "alpha": 87.85, "beta": 70.61, "gamma": 82.38}, "sites": [["K", "1a", 0, 0, 0], ["Na", "2i", 0.3625, 0.4687, 0.3079], ["Cu", "1b", 0, 0, 0.5], ["F", "2i", 0.124, 0.2424, 0.613], ["F", "2i", 0.2132, 0.7284, 0.6087], ["F", "2i", 0.2866, 0.4923, 1.0006], ["F", "2i", 0.3322, 0.0053, 0.2721]], "relaxed_in": "r²SCAN", "starting_structure": "a calculated one from the Alexandria database"}, "values": {"neel_temperature_K": null}, "ground_state": {"method": "r²SCAN", "program": "dft", "energy_above_hull_meV_per_atom": 46, "magnetic_order": "antiferromagnetic"}, "notes_on_the_results": {"notes": ["This fit gave KCuF₃ five times its measured temperature, so with spins on Cu none of the figures below is given as a value.", "They are fitted to E = −Σ J e·e over pairs of unit vectors, so a positive J favours parallel spins. There are 7 couplings, out to 8.6 Å, which take in those of longer bonds. The fit has no separate term for one bond within that reach, at 7.37 Å, so its coupling is either missing or taken in by others. They have as many terms as there are energies, so nothing tests the fit. The spins are Cu 2.0 μB, as their shares of the net moment when all are parallel.", "The chief couplings in meV, each with the first atom's number of such neighbours and how their spins lie: Cu–Cu −12.0 (2 at 4.60 Å, opposed), +1.1 (2 at 5.18 Å, parallel), −0.5 (2 at 6.46 Å, opposed), +1.3 (2 at 7.00 Å, parallel), +0.7 (2 at 7.02 Å, opposed), +208.5 (2 at 8.50 Å, parallel), −3.6 (2 at 8.57 Å, opposed).", "All of one atom's couplings add up to: Cu +453 meV. In such a sum each counts as positive where it favours this order. In the model, parallel spins lie 31 meV per spin above this order, with the structure held.", "In the model this order is stable against every small turn, so no spiral, canting or other order lies lower.", "In a classical Monte Carlo (UppASD) it orders at 646 K, against 1750 K in mean field. In one direction the order has next to no stiffness, so the Monte Carlo's figure depends much on the shape of the sample that was simulated, and isn't given as a value. The Curie–Weiss temperature is +1510 K for these classical spins.", "Magnons, by UppASD's linear spin-wave theory without anisotropy: their band is 870 meV wide, and long waves travel at 150 km/s in the fastest direction and 18 in the slowest. But the long waves depend too much on distant couplings for that to be given as a value. The highest magnons lie above this calculation's gap of about 0.54 eV, though the theory assumes that they lie far below the electrons' own excitations. So their bandwidth may be far too high.", "The remaining notes are on the crystal's structure and ground state.", "Without a U, the gap in r²SCAN of a compound with moments on an open d shell can be several times too narrow."]}, "run_times": {"this_property": ["r²SCAN single point, 14 runs (24 atoms, spin-polarised): from 6 s to 51 s (both of those: 60 k-points) on 16 vCPUs, summing to 6.2 min.", "UppASD, classical Heisenberg Monte Carlo temperature scan with the model's ground state and spin waves (2 spins and 14 couplings per cell, supercells of some thousands of spins): 19 s on 16 vCPUs (AMD EPYC).", "Together these used 1.7 vCPU-hours."]}}